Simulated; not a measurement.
{"formula": "SiO2", "space_group": "C2/c", "property": "point defect", "of": {"defect": "interstitial O"}, "method": {"name": "HSE06 supercell at one k-point, with the atoms held where r²SCAN left them after a search in PBEsol, and corrected for its size", "program": "VASP 6.6.1, with our DFT code for the band gap and the permittivities, and pydefect 0.10.1 for the correction", "known_error": "This sort of defect wasn't checked systematically, but donors' levels deeper than 0.1 eV were 0.3 eV from measured ones on average, and anion vacancies' 0.5 eV."}, "notes": ["Charges from +2 to −2 were calculated, in a supercell of 72 atoms whose images lie 9.7 Å apart. There, at one mean-value k-point, away from Γ, VASP relaxed 19 defect structures with PBEsol, and then, with r²SCAN, the best at each charge that the defect held. A relaxation stops, often at its first step in the second functional, once it is predicted to gain under 4 meV more in the first or 8 meV in the second, and that gain is counted. One that runs out of steps may have up to 50 meV left. The size correction (after Kumagai and Oba) uses a static permittivity of 4.2 to 4.6 by axis.", "Each charge's spin was chosen at a k-point that splits degenerate levels, and in PBEsol unless another came close there, so a higher one may be the true one. Only its likeliest places were calculated, so a lower one may have been missed. Only the nearest neighbours are listed, so longer bonds may be left out.", "The remaining notes are on the crystal's structure and ground state.", "The gap in r²SCAN is typically 20 to 30% too narrow, by our tests."], "caution": "Some of these results are doubtful; see the notes after them.", "values": {"host_band_gap_eV": 7.77, "stable_charges": [1, 0, -1, -2], "transition_levels": [{"charges": "+1/0", "above_valence_band_eV": 0.94, "below_conduction_band_eV": 6.83}, {"charges": "0/-1", "above_valence_band_eV": 3.93, "below_conduction_band_eV": 3.85}, {"charges": "-1/-2", "above_valence_band_eV": 4.6, "below_conduction_band_eV": 3.17}]}, "structure": {"cell": {"a": 13.786, "b": 4.867, "c": 8.708, "beta": 128.84}, "sites": [["Si", "4e", 0, 0.0317, 0.25], ["Si", "8f", 0.1666, 0.2518, 0.1533], ["O", "8f", 0.0638, 0.2249, 0.1853], ["O", "8f", 0.1059, 0.1607, 0.9315], ["O", "8f", 0.2121, 0.4331, 0.6867]], "relaxed_in": "r²SCAN", "starting_structure": "a measured one from the Crystallography Open Database"}, "ground_state": {"method": "r²SCAN", "program": "our DFT code", "energy_above_hull_meV_per_atom": 0, "magnetic_order": "none"}, "notes_on_the_results": {"notes": ["VASP then ran HSE06 on five of the defect's structures and on the perfect cell, with the atoms held. Those are the states that were stable in r²SCAN or might become so, and the hybrid hasn't tested any other charge. The valence-band top is the perfect cell's highest level, moved by r²SCAN's step from its k-point to the true top, and the gap of 7.8 eV is HSE06's by our DFT code.", "As the Fermi level rises through the gap, the defect's charge goes from +1 to 0, then −1, then −2. (+1/0) lies 0.94 eV above the valence-band top and 6.83 eV below the conduction-band bottom. (0/−1) lies 3.93 eV above the valence-band top and 3.85 eV below the conduction-band bottom. (−1/−2) lies 4.60 eV above the valence-band top and 3.17 eV below the conduction-band bottom.", "Counting from the valence-band top, the study from r²SCAN's energies, in the same gap, has (+1/0) at 1.02 eV; (0/−1) at 3.80 eV; (−1/−2) at 4.74 eV.", "At a charge of −2, it has 3 Si at 1.78 to 1.88 Å, and 2 O atoms have moved 0.5 to 0.7 Å away from it. At a charge of −1, with one unpaired electron and 94% of the atoms' spin on two O, it has 2 Si at 1.72 to 1.84 Å and 1 O at 1.98 Å, and one O atom has moved 1.0 Å away from it. At a charge of 0, it has 1 O at 1.51 Å and 1 Si at 1.66 Å, and one O atom has moved 0.8 Å away from it. At a charge of +1, with one unpaired electron and 92% of the atoms' spin on two O, it has 1 O at 1.35 Å, and one O atom has moved 0.7 Å away from it.", "At a charge of +1, HSE06 leaves a force of 1.7 eV/Å, net of any in the perfect cell, on an atom, so that state might gain up to some tenths of an eV by relaxing.", "HSE06 often makes so wide a gap too narrow, by a few tenths of an eV or, in the widest, by over 2 eV, so levels may lie further from one edge or both than is given, and one just inside the true gap may be missed.", "Another form of this crystal is 2 meV per atom lower, so this one may be unstable to a distortion that this supercell can't hold."]}, "run_times": {"this_property": ["Our DFT code, r²SCAN single point (18 atoms, 45 k-points): 8 s on 4 vCPUs (AMD EPYC).", "Our DFT code, HSE06 single point with band energies (18 atoms, 30 k-points, bands at 1 k-point): 49 s on 16 vCPUs (AMD EPYC).", "Our DFT code, r²SCAN single point with band energies (18 atoms, 108 k-points, bands at 4 k-points): 11 s on 4 vCPUs (AMD EPYC).", "Our DFT code, r²SCAN DFPT Γ-point phonons, permittivity and Born charges with their ground state (18 atoms, 45 k-points, further k-points of its own for the field's response): 22 s on 16 vCPUs (AMD EPYC).", "pydefect, finite-size charge corrections, 21 runs: 2 to 4 s each on 4 vCPUs, summing to 53 s.", "Its runs, timed or not, include those on the perfect crystal, and the semilocal search for the defect's structures."]}}